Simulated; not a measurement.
{"formula": "La2NiPt0.25Mn0.75O6", "space_group": "P2_1/c", "property": "random alloy", "of": {"alloy": "La2NiPt1-xMnxO6", "x": 0.75}, "method": {"name": "r²SCAN+U (U = 2.4 eV on Ni and 1.7 eV on Mn) on a special quasirandom cell of 120 atoms, at 0 K and without the entropy of mixing; the gap is HSE06's without spin–orbit coupling, from that cell's highest filled level to its lowest empty one", "program": "The DFT code, and icet 4.0 for the arrangement", "known_error": "In our tests on 44 magnetic insulators of 3d metals, HSE06 missed the measured gap, mostly an edge of absorption, by 0.7 eV on average, and was usually too wide."}, "notes": ["The gap is that of one small arrangement, whose outermost levels may lie on a few atoms, so it can differ in a larger cell.", "In our tests two codes' mixing energies differed by up to 1.3 meV per atom, which here would be 0.07 eV in the interaction parameter.", "r²SCAN+U can choose the wrong magnetic order for an end member, or give one to a crystal that really has none.", "Spin–orbit coupling is left out, which may narrow the gap.", "The cell holds only 3 Pt atoms, so it is a rough stand-in for a random alloy.", "The distances are means over each shared site's 6 nearest atoms."], "values": {"band_gap_eV": 2.8, "mixing_energy_meV_per_atom": 3.8, "interaction_parameter_eV_per_shared_site": 0.203, "formation_energy_eV_per_atom": -2.743, "net_spin_moment_μB_per_atom": 0.42, "mean_sizes_of_spin_moments_in_atomic_spheres_μB": {"Ni": 1.65, "Mn": 2.74, "Pt": 0.06}, "density_g_per_cm3": 7.3, "volume_Å3_per_atom": 11.89, "volume_above_vegards_law_percent": 0.1, "mean_nearest_neighbour_distances_Å": {"Pt–O": 2.01, "Mn–O": 1.92}}, "structure": {"cell": {"a": 5.531, "b": 5.515, "c": 9.563, "beta": 125.39}, "sites": [["La", "4e", 0.2436, 0.0298, 0.7497], ["Ni", "2a", 0, 0, 0], [{"Pt": 0.25, "Mn": 0.75}, "2d", 0.5, 0, 0.5], ["O", "4e", 0.1881, 0.2132, 0.4612], ["O", "4e", 0.2488, 0.7254, 0.4608], ["O", "4e", 0.3292, 0.0119, 0.2569]], "relaxed_in": "r²SCAN+U", "starting_structure": "one between the relaxed La2NiPtO6 and La2NiMnO6, both begun in the structure of La2NiPtO6, which is a calculated one from the Open Quantum Materials Database"}, "ground_state": {"method": "r²SCAN+U", "program": "dft", "energy_above_hull_meV_per_atom": 4}, "notes_on_the_results": {"notes": ["The cell's spins were started in the ferromagnetic order that was found for La2NiMnO6. Another cell, which was started in La2NiPtO6's order, gave a mixing energy of 9.6 meV per atom, at x = 0.75. No other start was tried, so a lower state may exist, and a real alloy's spins may be disordered. The mixing energy is taken from each end member's own lowest state, which for La2NiPtO6 is antiferromagnetic.", "The structure is the supercell's average, in La2NiPtO6's symmetry, and the atoms lie up to 0.13 Å from its sites. A learned potential took the relaxation's first steps, and DFT finished it.", "The formation energy is relative to double hcp La, Ni's fitted energy, Mn's fitted energy, fcc Pt and O₂'s fitted energy."]}, "run_times": {"this_property": ["r²SCAN+U single point, 4 runs (20 atoms): from 9 s (36 k-points, light settings) to 22 s (36 k-points, spin-polarised) on 4 vCPUs (AMD EPYC), summing to 62 s.", "r²SCAN+U single point, 10 runs (spin-polarised): from 9 s (20 atoms, 36 k-points, light settings) to 52 s (40 atoms, 80 k-points) on 16 vCPUs, summing to 3.5 min.", "r²SCAN+U relaxation (20 atoms, 36 k-points, spin-polarised, 6 steps): 11 s on 16 vCPUs (AMD EPYC).", "r²SCAN+U single point with band energies, 4 runs (40 atoms, spin-polarised): from 30 s (12 k-points, bands at 12 k-points) to 84 s (80 k-points, bands at 38 k-points) on 16 vCPUs (AMD EPYC), summing to 4.2 min.", "r²SCAN+U+SOC single point with band energies (40 atoms, 12 k-points, bands at 12 k-points): 6.3 min on 16 vCPUs (AMD EPYC).", "The learned potential PET-OMat, first guess at the structure, which DFT may not use (20 atoms): 9 s on 4 vCPUs (AMD EPYC).", "r²SCAN+U single point, 7 runs (20 atoms): from 9 s (36 k-points, light settings) to 24 s (36 k-points, spin-polarised) on 4 vCPUs (AMD EPYC), summing to 98 s.", "r²SCAN+U single point, 22 runs (spin-polarised): from 8 s (20 atoms, 36 k-points, light settings) to 11 min (120 atoms, 36 k-points) on 16 vCPUs (AMD EPYC), summing to 26 min.", "r²SCAN+U relaxation, 5 runs (spin-polarised): from 15 s (20 atoms, 36 k-points, 5 steps) to 3.2 min (120 atoms, 8 k-points, 5 steps) on 16 vCPUs (AMD EPYC), summing to 7.2 min.", "r²SCAN+U single point with band energies, 5 runs (spin-polarised): from 26 s (20 atoms, 200 k-points, bands at 10 k-points) to 21 min (120 atoms, 32 k-points, bands at 52 k-points) on 16 vCPUs (AMD EPYC), summing to 38 min.", "The learned potential PET-OMat, relaxations of the shaken end members, with the choice of their supercell, 2 runs (120 atoms): 47 to 54 s each on 4 vCPUs (AMD EPYC).", "icet and the learned potential PET-OMat, search for a special quasirandom structure, and its relaxation to start DFT from, 2 runs (120 atoms): 51 to 60 s each on 4 vCPUs (AMD EPYC).", "HSE06 single point with band energies (120 atoms, 4 k-points, bands at 1 k-point, spin-polarised): 3.6 min on 32 vCPUs (AMD EPYC).", "Together these used 25 vCPU-hours.", "Of these, the runs added for a random alloy's supercell (methods run: r²SCAN+U, a learned potential, HSE06) used 23 vCPU-hours.", "A calculation may also rest on runs that weren't added for it.", "Its runs, timed or not, include those on its pure end members."]}}